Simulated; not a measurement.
{"formula": "Ag2CO3", "space_group": "P2_1/m", "property": "orbital make-up of the electronic states", "method": {"name": "r²SCAN, with Löwdin's projections of the states", "program": "our DFT code", "known_error": "In our tests on 61 crystals, our DFT code and VASP agreed within 0.05 eV on a centre and 1 point on a share nine times in ten, but another choice of orbitals often changes a share by 10 to 60% of itself, and typically moves a centre by 0.1 eV, or by 0.3 for an early metal's d and 0.7 for a metal's p."}, "notes": ["Our DFT code projects the states on free atoms' orbitals, made orthogonal by Löwdin's method, and our own script averages over energy, so counts and shares are approximate.", "A shell's centre is the mean energy of the middle 80% of its filled states, over all its element's atoms, and its marks are the means around their 10% and 90% points. Its count includes its share of the bonds, so a formally empty shell has one too.", "What a shell has below the lowest energy that is counted, as in the 2s bands of N, O and F, is left out, so its count can be short.", "Energies are from the valence-band top, and states are counted down to −12 eV. A shell may have gaps between its marks, so its centre is a mean and needn't be a level. Weight in a distant band can pull a mark far out, and the centre too.", "The shares of the highest filled and the lowest empty state are means over any states that are degenerate with them. Those within 0.3 eV can differ, since a flatter band nearby can outweigh that state.", "The remaining notes are on the crystal's structure and ground state.", "r²SCAN puts Cu's and Ag's filled d levels too high, so such a compound's gap is typically 0.8 to 1.5 eV too narrow, and can close."], "caution": "Some of these results are doubtful; see the notes after them.", "values": {"filled_shells": {"Ag 4d": {"electrons_per_atom": 9.8, "centre_eV": -2.96, "lower_mark_eV": -4.5, "upper_mark_eV": -1.6}, "C 2p": {"electrons_per_atom": 1.4, "centre_eV": -7.56, "lower_mark_eV": -8.5, "upper_mark_eV": -5.3}, "O 2p": {"electrons_per_atom": 4.8, "centre_eV": -4.88, "lower_mark_eV": -8.9, "upper_mark_eV": -1.6}}, "shares_within_0.3_eV_of_the_valence_band_top_percent": {"O 2p": 53, "Ag 4d": 45, "the rest": 2}, "shares_within_0.3_eV_of_the_conduction_band_bottom_percent": {"Ag 4d": 19, "O 2p": 11, "the rest": 70}, "shares_of_the_highest_filled_state_percent": {"O 2p": 55, "Ag 4d": 43, "the rest": 2}, "shares_of_the_lowest_empty_state_percent": {"Ag 4d": 21, "O 2p": 10, "the rest": 69}}, "structure": {"cell": {"a": 3.181, "b": 9.642, "c": 4.904, "beta": 93.62}, "sites": [["Ag", "4f", 0.236, 0.0716, 0.2007], ["C", "2e", 0.797, 0.25, 0.7148], ["O", "2e", 0.9738, 0.25, 0.9603], ["O", "4f", 0.2906, 0.6348, 0.4068]], "relaxed_in": "r²SCAN", "starting_structure": "a measured one from the Crystallography Open Database"}, "ground_state": {"method": "r²SCAN", "program": "our DFT code", "energy_above_hull_meV_per_atom": 0, "magnetic_order": "none"}, "notes_on_the_results": {"notes": ["The rest of the states lies in shells that aren't named, such as most elements' outer s, or in no orbital, as between the atoms. At the conduction-band bottom it is so large that the named shells are a poor description. Most metals' empty p shells aren't projected on, so their neighbours' counts and shares take in part of that weight."]}, "run_times": {"this_property": ["Our DFT code, r²SCAN single point with density of states (12 atoms, 162 k-points, 1,296-point k-mesh for the density of states): 28 s on 16 vCPUs (AMD EPYC)."]}}